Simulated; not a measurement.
{"material": "amorphous SiO₂/largely crystalline HfO₂ with an oxide layer of 50% La and 50% Th", "family": "dipole layers between amorphous silica and largely crystalline hafnia", "design": {"dopant": "Th", "codopant": "La", "share": 50}, "added_cations_1e14_per_cm2": {"La": 3.63, "Th": 3.63}, "method": "Learned potentials made this structure. NEP89 quenched the two films, and PET-MAD relaxed them, and then, with every mass set to 25 u, melted the middle of the stack at 5000 K, held it at 3200 K for 4.5 ps, cooled it to 1400 K in 9 ps and then to 100 K, and relaxed it. r²SCAN at 500 eV (PAW, Γ point, dipole correction) then relaxed it for up to 12 steps, towards 0.12 eV/Å. Atoms tagged 0 stayed where the potentials put them, and those tagged 2 moved as one body. The undoped stacks' and crystalline oxides' values were calculated beforehand in the DFT code, with the same PAW files. A threshold shift is the vacuum step of a blank, which is the same stack with a layer of HfO₂, less this stack's.", "check_against_measurements": "This method missed its check: for six elements, differences between mean shifts were 0.32 V off, where 0.25 was allowed and predicting no change gives 0.44. That supports a large change's direction, and not its size. The other quantities are unchecked. No measured shift was compared for Th.", "limits": "There is no silicon channel, gate metal or fixed charge, and the layer was put at the interface by hand. The potentials have no explicit long-range electrostatics. PET-MAD's energies favour large dipoles more than r²SCAN's do, so it probably exaggerates differences between layers. The slab's free faces can set its gap. The melt's height is fixed by an assumed volume for each oxide, which the added thickness mostly repeats.", "note": "This is one small glass. Its step scatters from glass to glass by 0.6 to 1.2 V, depending on the layer, so only the mean of many is a prediction. A state's shares are as the DFT code divides it among the atoms, and another division would give other shares.", "zero_of_the_shifts": "The blank only adds HfO₂ to HfO₂, which should shift nothing, yet its vacuum step lies 0.26 ± 0.05 V from that of the stack with no layer, for an unknown cause. So the zero of these shifts is unsure by about that much, and those from the blank were mostly more negative than the measured ones.", "threshold_shift_of_all_cells_V": {"mean": -0.472, "standard_error": 0.069, "cells": 128, "mean_from_the_stack_with_no_layer": -0.207}, "r2SCAN": {"vacuum_step_hafnia_less_silica_eV": -1.335, "slab_gap_eV": 4.428, "highest_filled_state_shares": {"O": 0.93, "Si": 0.0, "Hf": 0.03, "La": 0.03, "Th": 0.01}, "lowest_empty_state_shares": {"O": 0.39, "Si": 0.0, "Hf": 0.6, "La": 0.01, "Th": 0.01}, "threshold_shift_V": 0.233, "largest_force_left_eV_per_angstrom": 0.544, "dopants": {"La": {"effective_coordination_number": 5.82, "oxygen_bond_angstrom": 2.483, "share_of_its_oxygens_on_Si": 0.35, "share_of_its_oxygens_on_Hf": 0.6}, "Th": {"effective_coordination_number": 6.39, "oxygen_bond_angstrom": 2.377, "share_of_its_oxygens_on_Si": 0.35, "share_of_its_oxygens_on_Hf": 0.5}}, "Si_O_Si_bridges": 43, "oxygens_on_one_Si": 10, "O_O_bonds": 0}, "structure_from_the_learned_potentials": {"cell_angstrom": [10.5, 10.5, 30.0], "elements": "O Si O Si O O Si Si O Si O Si O O O O Si O O O O Si Si O O O Si O O O O O Si O O O O Si O O O O Si O O Si Si Si O O O Si O O Si O O O O O O Si Si O O O O O Si Si Si Si O O O O O Hf O Hf O Hf O O O O Hf O O O Hf O O O Hf Hf O O O O O Hf O O O Hf O O O O O Hf Hf Hf Hf Hf Hf O O Hf O O O O Hf Hf O Hf O O Hf O Hf O O O O Hf Hf Hf O O O O O O La O Th O Th O O Th Th O O O O La O O O La La O", "tags": "1100011110000011101010000110011010101000100101000000110010011111111111001212111211112212122112111112212212221221121221222122121222221111221212111111111111111111111111", "positions_angstrom": [[1.928, 4.522, 14.785], [6.345, 2.785, 11.272], [5.775, 4.204, 5.709], [0.482, 7.724, 6.352], [7.397, 4.171, 7.719], [2.489, 3.509, 10.076], [5.781, 10.413, 11.129], [2.198, 5.342, 13.445], [1.192, 1.116, 11.787], [7.151, 4.893, 6.272], [1.87, 5.605, 8.588], [2.647, 4.184, 8.598], [4.549, 8.046, 6.61], [10.038, 4.964, 7.584], [7.084, 2.759, 9.832], [6.322, 5.97, 10.927], [5.107, 6.523, 10.045], [0.224, 9.252, 5.808], [7.897, 8.129, 10.348], [6.677, 8.81, 7.723], [6.243, 1.294, 11.883], [1.114, 0.074, 6.261], [10.056, 5.0, 5.953], [2.691, 8.866, 8.514], [0.391, 0.531, 7.629], [8.809, 5.605, 12.129], [3.599, 4.115, 11.064], [0.072, 7.45, 7.928], [1.223, 1.496, 5.48], [10.297, 5.922, 10.126], [2.006, 9.211, 10.873], [8.544, 4.627, 5.448], [3.351, 9.127, 10.003], [0.797, 4.043, 5.472], [4.806, 3.116, 11.017], [3.434, 2.932, 5.764], [6.731, 10.301, 9.818], [5.918, 7.465, 7.241], [4.088, 4.281, 7.863], [10.306, 6.548, 5.47], [2.761, 6.805, 13.882], [8.363, 1.619, 7.814], [0.286, 5.98, 8.608], [10.444, 3.522, 11.243], [2.669, 10.062, 6.314], [7.166, 5.523, 12.227], [9.507, 0.617, 8.436], [7.537, 9.067, 9.069], [5.611, 6.534, 8.534], [2.092, 7.518, 6.3], [8.942, 9.605, 8.541], [4.738, 3.371, 6.666], [2.49, 9.765, 13.41], [9.864, 1.248, 9.905], [7.131, 2.637, 8.204], [1.788, 3.089, 7.726], [5.09, 6.316, 15.466], [5.706, 2.26, 7.437], [6.842, 6.506, 6.304], [1.495, 3.931, 17.384], [4.254, 10.417, 10.486], [10.334, 1.891, 11.299], [8.909, 1.321, 13.995], [3.906, 5.496, 10.297], [6.909, 3.905, 12.321], [3.19, 4.443, 12.562], [6.032, 9.297, 12.299], [0.799, 5.622, 12.614], [1.488, 10.05, 12.156], [10.22, 5.096, 11.498], [1.808, 2.898, 6.088], [3.081, 8.616, 6.948], [0.604, 9.507, 16.51], [1.906, 8.969, 24.548], [10.242, 3.079, 19.883], [5.406, 8.967, 24.544], [5.518, 7.798, 20.237], [10.401, 6.795, 20.374], [8.562, 5.373, 16.786], [3.657, 2.57, 24.11], [10.435, 5.487, 18.869], [3.599, 0.948, 20.368], [4.964, 6.304, 18.111], [8.658, 7.759, 19.781], [3.659, 4.039, 22.719], [7.158, 4.038, 22.728], [5.523, 4.022, 19.142], [1.915, 6.526, 24.492], [0.47, 8.135, 18.925], [0.156, 4.042, 22.731], [7.155, 2.565, 24.114], [3.528, 10.459, 18.605], [5.019, 2.293, 19.907], [8.905, 6.525, 24.499], [3.83, 6.467, 20.283], [0.274, 1.206, 20.398], [5.86, 3.775, 17.174], [6.536, 0.214, 18.52], [1.841, 10.427, 20.923], [1.91, 3.718, 24.54], [7.16, 1.313, 22.528], [6.457, 5.759, 16.79], [3.664, 6.568, 22.534], [0.148, 1.316, 22.533], [3.51, 4.684, 19.168], [5.409, 5.157, 23.016], [0.154, 9.288, 22.734], [7.159, 6.566, 22.537], [0.669, 6.623, 16.179], [3.655, 9.288, 22.727], [8.904, 3.717, 24.548], [10.107, 0.862, 16.842], [1.544, 4.078, 19.342], [3.657, 7.819, 24.12], [1.929, 9.248, 18.124], [0.156, 7.821, 24.127], [8.906, 5.158, 23.024], [6.889, 6.699, 13.309], [5.407, 1.274, 24.48], [7.156, 7.818, 24.124], [3.655, 1.313, 22.528], [8.889, 0.419, 20.747], [7.158, 9.285, 22.729], [5.408, 6.524, 24.493], [7.154, 6.69, 20.471], [0.154, 2.57, 24.118], [9.292, 2.692, 17.361], [5.407, 10.401, 23.011], [0.158, 6.568, 22.542], [8.904, 8.969, 24.552], [1.904, 10.405, 23.016], [5.404, 3.716, 24.54], [8.843, 4.116, 18.779], [5.478, 5.25, 20.886], [5.364, 0.004, 20.954], [8.894, 5.415, 20.926], [1.904, 1.278, 24.484], [8.904, 10.405, 23.017], [6.967, 1.078, 20.252], [1.909, 5.158, 23.018], [3.002, 8.354, 16.566], [8.902, 1.275, 24.491], [1.808, 5.691, 20.788], [3.061, 7.865, 19.17], [5.457, 9.757, 15.913], [7.402, 2.937, 19.596], [10.3, 4.221, 15.687], [0.698, 0.541, 18.528], [8.325, 8.559, 12.648], [9.214, 1.672, 12.438], [5.207, 8.819, 18.043], [7.077, 7.682, 17.168], [9.324, 7.945, 14.696], [9.304, 7.812, 17.151], [1.074, 8.327, 14.632], [10.332, 1.358, 14.883], [2.142, 2.389, 20.24], [0.095, 9.282, 12.605], [8.136, 10.392, 13.972], [6.694, 1.172, 16.304], [4.402, 7.936, 10.39], [8.574, 10.248, 16.892], [8.012, 2.394, 14.8], [4.82, 8.28, 14.214], [2.979, 5.829, 16.646], [7.183, 5.381, 18.909]]}, "structure_after_r2SCAN": {"cell_angstrom": [10.5, 10.5, 30.0], "elements": "O Si O Si O O Si Si O Si O Si O O O O Si O O O O Si Si O O O Si O O O O O Si O O O O Si O O O O Si O O Si Si Si O O O Si O O Si O O O O O O Si Si O O O O O Si Si Si Si O O O O O Hf O Hf O Hf O O O O Hf O O O Hf O O O Hf Hf O O O O O Hf O O O Hf O O O O O Hf Hf Hf Hf Hf Hf O O Hf O O O O Hf Hf O Hf O O Hf O Hf O O O O Hf Hf Hf O O O O O O La O Th O Th O O Th Th O O O O La O O O La La O", "tags": "1100011110000011101010000110011010101000100101000000110010011111111111001212111211112212122112111112212212221221121221222122121222221111221212111111111111111111111111", "positions_angstrom": [[1.407, 4.015, 14.629], [6.235, 2.632, 11.242], [5.775, 4.204, 5.709], [0.482, 7.724, 6.352], [7.397, 4.171, 7.719], [2.4, 3.471, 10.045], [5.69, 10.281, 11.133], [1.902, 4.936, 13.438], [0.987, 0.9, 11.935], [7.151, 4.893, 6.272], [1.87, 5.605, 8.588], [2.647, 4.184, 8.598], [4.549, 8.046, 6.61], [10.038, 4.964, 7.584], [7.038, 2.691, 9.836], [6.305, 5.858, 10.867], [5.064, 6.435, 10.029], [0.224, 9.252, 5.808], [7.857, 7.994, 10.22], [6.677, 8.81, 7.723], [6.125, 1.162, 11.889], [1.114, 0.074, 6.261], [10.056, 5.0, 5.953], [2.691, 8.866, 8.514], [0.391, 0.531, 7.629], [8.652, 5.444, 12.076], [3.517, 3.979, 11.067], [0.072, 7.45, 7.928], [1.223, 1.496, 5.48], [10.214, 5.803, 10.092], [1.938, 9.099, 10.886], [8.544, 4.627, 5.448], [3.284, 9.043, 10.02], [0.797, 4.043, 5.472], [4.706, 2.96, 10.936], [3.434, 2.932, 5.764], [6.719, 10.235, 9.875], [5.918, 7.465, 7.241], [4.088, 4.281, 7.863], [10.306, 6.548, 5.47], [2.509, 6.32, 14.044], [8.363, 1.619, 7.814], [0.286, 5.98, 8.608], [10.342, 3.38, 11.285], [2.669, 10.062, 6.314], [7.014, 5.327, 12.216], [9.507, 0.617, 8.436], [7.537, 9.067, 9.069], [5.611, 6.534, 8.534], [2.092, 7.518, 6.3], [8.942, 9.605, 8.541], [4.738, 3.371, 6.666], [2.256, 9.402, 13.466], [9.814, 1.168, 9.94], [7.131, 2.637, 8.204], [1.788, 3.089, 7.726], [4.69, 6.026, 15.607], [5.706, 2.26, 7.437], [6.842, 6.506, 6.304], [0.981, 3.273, 17.31], [4.191, 10.33, 10.459], [10.194, 1.749, 11.386], [8.567, 1.06, 13.952], [3.888, 5.388, 10.369], [6.742, 3.734, 12.336], [3.025, 4.171, 12.572], [5.87, 9.096, 12.224], [0.666, 5.515, 12.524], [1.3, 9.805, 12.2], [10.077, 4.958, 11.448], [1.808, 2.898, 6.088], [3.081, 8.616, 6.948], [0.083, 8.995, 16.412], [1.195, 8.134, 24.48], [9.641, 2.292, 20.062], [4.695, 8.132, 24.476], [4.794, 7.056, 20.163], [9.718, 6.014, 20.294], [7.887, 5.198, 16.116], [2.946, 1.734, 24.043], [9.726, 4.671, 18.744], [2.92, 0.194, 20.31], [4.315, 5.48, 18.174], [8.063, 7.102, 20.524], [2.948, 3.204, 22.652], [6.447, 3.202, 22.661], [4.865, 3.295, 19.054], [1.204, 5.691, 24.425], [-0.46, 7.41, 18.743], [-0.555, 3.206, 22.664], [6.445, 1.73, 24.047], [2.833, 9.622, 18.608], [4.285, 1.494, 19.652], [8.195, 5.69, 24.432], [3.168, 5.694, 20.192], [-0.41, 0.369, 20.378], [5.337, 3.108, 17.083], [5.894, -0.485, 18.398], [1.145, 9.587, 20.846], [1.199, 2.882, 24.472], [6.449, 0.477, 22.461], [5.973, 5.127, 16.807], [2.954, 5.732, 22.466], [-0.562, 0.48, 22.466], [2.857, 3.87, 19.179], [4.698, 4.321, 22.949], [-0.557, 8.452, 22.667], [6.448, 5.73, 22.47], [0.175, 6.118, 16.064], [2.944, 8.452, 22.66], [8.193, 2.881, 24.48], [9.588, 0.341, 16.776], [0.916, 3.303, 19.289], [2.947, 6.983, 24.053], [1.184, 8.495, 18.146], [-0.555, 6.985, 24.06], [8.195, 4.322, 22.956], [6.613, 6.441, 13.306], [4.697, 0.438, 24.412], [6.446, 6.982, 24.057], [2.944, 0.477, 22.461], [8.182, -0.354, 20.66], [6.448, 8.449, 22.662], [4.697, 5.688, 24.426], [6.463, 5.994, 20.405], [-0.556, 1.734, 24.05], [8.695, 2.123, 17.444], [4.696, 9.566, 22.943], [-0.553, 5.733, 22.475], [8.193, 8.133, 24.484], [1.194, 9.569, 22.949], [4.693, 2.88, 24.473], [8.213, 3.265, 19.12], [4.855, 4.472, 20.809], [4.674, -0.77, 20.886], [8.22, 4.539, 20.833], [1.194, 0.442, 24.417], [8.194, 9.569, 22.95], [6.262, 0.267, 20.189], [1.198, 4.322, 22.95], [2.414, 7.766, 16.594], [8.192, 0.439, 24.424], [1.096, 4.849, 20.736], [2.162, 6.941, 19.084], [5.031, 9.14, 15.796], [6.651, 2.175, 19.711], [9.768, 3.733, 15.759], [0.03, -0.165, 18.495], [8.14, 8.302, 12.491], [9.0, 1.603, 12.47], [4.57, 8.155, 17.89], [6.534, 7.036, 17.588], [9.057, 7.602, 14.485], [8.678, 7.285, 16.739], [0.825, 7.886, 14.585], [9.933, 1.077, 14.924], [1.469, 1.583, 20.158], [-0.086, 8.988, 12.518], [7.932, 10.096, 13.772], [6.176, 0.703, 16.247], [4.3, 7.816, 10.396], [8.023, 9.787, 16.688], [7.56, 2.002, 14.79], [4.586, 7.788, 14.041], [2.442, 5.265, 16.629], [6.666, 4.651, 18.802]]}, "run_times": ["melt and quench of 2 cells with the learned potential PET-MAD, 64 runs (166 atoms): 2,621 to 6,286 s each on 4 vCPUs (AMD EPYC, Intel Xeon).", "r²SCAN relaxation, 128 runs (166 atoms): 142 to 2,035 s each on 16 vCPUs (AMD EPYC, Intel Xeon).", "HSE06 single point, 4 runs (166 atoms): 445 to 639 s each on 16 vCPUs (AMD EPYC)."]}